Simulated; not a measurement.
{"formula": "Ba2LuAlSe5", "space_group": "P-1", "property": "electric field gradients and quadrupole couplings", "method": {"name": "r²SCAN+rVV10", "program": "dft", "known_error": "In our tests on 74 crystals, 83 quadrupole couplings of various elements lay typically 10% from the measured ones, and within 25% four times in five, though small ones can be far off."}, "notes": ["The gradients are for atoms at rest. Vzz is the tensor's principal value of largest size. A coupling is the size of eQVzz/h, for the isotope's tabulated quadrupole moment Q (Stone, IAEA, INDC(NDS)-0833, 2021). A site's number counts its element's sites in the structure's order.", "Spin–orbit coupling is left out, which can move the gradients at and beside Lu. In our tests it moved some heavy elements' by next to nothing, and Bi's in Bi₂Se₃ by over half.", "The remaining notes are on the crystal's structure and ground state.", "The gap in r²SCAN+rVV10 is typically 20 to 30% too narrow, by our tests."], "caution": "Some of these results are doubtful; see the notes after them.", "structure": {"cell": {"a": 7.281, "b": 8.588, "c": 9.368, "alpha": 103.38, "beta": 103.03, "gamma": 107.27}, "sites": [["Ba", "2i", 0.1297, 0.4751, 0.2858], ["Ba", "2i", 0.1598, 0.9899, 0.2932], ["Lu", "2i", 0.4983, 0.2285, 0.9987], ["Al", "2i", 0.3061, 0.3727, 0.692], ["Se", "2i", -0.0064, 0.2435, 0.4954], ["Se", "2i", 0.2095, 0.9132, 0.9457], ["Se", "2i", 0.2168, 0.4095, 0.9293], ["Se", "2i", 0.4826, 0.6538, 0.6913], ["Se", "2i", 0.4886, 0.1848, 0.69]], "relaxed_in": "r²SCAN+rVV10", "starting_structure": "a guess, made by putting other elements into another crystal's structure, and relaxing or resizing it with learned potentials"}, "values": {"sites": {"Ba1": {"Vzz_1e21_V_per_m2": 4.19, "asymmetry": 0.55, "isotope": "137Ba", "quadrupole_coupling_size_MHz": 23.9, "highest_NQR_line_MHz": 12.6}, "Ba2": {"Vzz_1e21_V_per_m2": -7.74, "asymmetry": 0.64, "isotope": "137Ba", "quadrupole_coupling_size_MHz": 44.2, "highest_NQR_line_MHz": 23.5}, "Lu": {"Vzz_1e21_V_per_m2": -6.35, "asymmetry": 0.81, "isotope": "175Lu", "quadrupole_coupling_size_MHz": 536, "highest_NQR_line_MHz": 107}, "Al": {"Vzz_1e21_V_per_m2": 1.31, "asymmetry": 0.86, "Vzz_axis": "towards a neighbouring Se", "isotope": "27Al", "quadrupole_coupling_size_MHz": 4.66, "highest_NQR_line_MHz": 1.26}, "Se1": {"Vzz_1e21_V_per_m2": 12.1, "asymmetry": 0.32}, "Se2": {"Vzz_1e21_V_per_m2": -4.71, "asymmetry": 0.72}, "Se3": {"Vzz_1e21_V_per_m2": -7.92, "asymmetry": 0.87}, "Se4": {"Vzz_1e21_V_per_m2": 11.7, "asymmetry": 0.27}, "Se5": {"Vzz_1e21_V_per_m2": 12.1, "asymmetry": 0.42}}}, "ground_state": {"method": "r²SCAN+rVV10", "program": "dft", "energy_above_hull_meV_per_atom": 0, "magnetic_order": "none"}, "notes_on_the_results": {"notes": ["By Löwdin's projections, Al's p orbital along the axis of Vzz holds 0.57 electrons, and the two across it 0.60 each on average. These counts move charge from anions to cations, so they compare only between sites with like neighbours, and to about 0.03 electron. In our tests an imbalance of under 0.2 electron followed the gradient poorly.", "Where the asymmetry is near 1, Vzz's sign and axis say little."]}, "run_times": {"this_property": ["r²SCAN+rVV10 single point with electric field gradients (18 atoms, 80 k-points): 45 s on 16 vCPUs (Intel Xeon).", "r²SCAN+rVV10 single point (18 atoms, 80 k-points): 42 s on 16 vCPUs (Intel Xeon).", "Together these used 23 vCPU-minutes."]}}